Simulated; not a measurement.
{"formula": "Sr2LaCu9", "space_group": "R-3m", "property": "electric field gradients and quadrupole couplings", "method": {"name": "r²SCAN", "program": "dft", "known_error": "In our tests on 74 crystals, 83 quadrupole couplings of various elements lay typically 10% from the measured ones, and within 25% four times in five, though small ones can be far off."}, "notes": ["The gradients are for atoms at rest. Vzz is the tensor's principal value of largest size. A coupling is the size of eQVzz/h, for the isotope's tabulated quadrupole moment Q (Stone, IAEA, INDC(NDS)-0833, 2021). A site's number counts its element's sites in the structure's order."], "caution": "Some of these results are doubtful; see the notes after them.", "structure": {"cell": {"a": 5.296, "c": 25.542}, "sites": [["Sr", "6c", 0, 0, 0.1431], ["La", "3a", 0, 0, 0], ["Cu", "3b", 0, 0, 0.5], ["Cu", "6c", 0, 0, 0.3302], ["Cu", "18h", 0.1607, 0.8393, 0.4114]], "relaxed_in": "r²SCAN", "starting_structure": "a calculated one from the Alexandria database"}, "values": {"sites": {"Sr": {"Vzz_1e21_V_per_m2": -2.16, "asymmetry": 0.0, "isotope": "87Sr", "quadrupole_coupling_size_MHz": 15.9, "highest_NQR_line_MHz": 2.66}, "La": {"Vzz_1e21_V_per_m2": 14.7, "asymmetry": 0.0, "isotope": "139La", "quadrupole_coupling_size_MHz": 73.4, "highest_NQR_line_MHz": 15.7}, "Cu1": {"Vzz_1e21_V_per_m2": -6.03, "asymmetry": 0.0, "Vzz_axis": "along c", "isotope": "63Cu", "quadrupole_coupling_size_MHz": 32.1, "highest_NQR_line_MHz": 16.0}, "Cu2": {"Vzz_1e21_V_per_m2": -3.51, "asymmetry": 0.0, "Vzz_axis": "along c", "isotope": "63Cu", "quadrupole_coupling_size_MHz": 18.7, "highest_NQR_line_MHz": 9.35}, "Cu3": {"Vzz_1e21_V_per_m2": 3.91, "asymmetry": 0.83, "Vzz_axis": "at right angles to c", "isotope": "63Cu", "quadrupole_coupling_size_MHz": 20.8, "highest_NQR_line_MHz": 11.5}}}, "ground_state": {"method": "r²SCAN", "program": "dft", "energy_above_hull_meV_per_atom": 79, "magnetic_order": "none"}, "notes_on_the_results": {"notes": ["By Löwdin's projections, Cu1's d orbitals hold 9.76 electrons, and dxy + dx²−y² − (dxz + dyz)/2 − dz² is 0.00, with z along the axis of Vzz; Cu2's d orbitals hold 9.75 electrons, and dxy + dx²−y² − (dxz + dyz)/2 − dz² is 0.00, with z along the axis of Vzz; Cu3's d orbitals hold 9.76 electrons, and dxy + dx²−y² − (dxz + dyz)/2 − dz² is +0.01, with z along the axis of Vzz. These counts move charge from anions to cations, so they compare only between sites with like neighbours, and to about 0.03 electron. A positive imbalance makes Vzz more positive, but uneven p orbitals, which aren't counted, often outweigh it.", "At Sr and La, a coarser mesh of k-points may change the gradient by up to a quarter, or by 0.04 × 10²¹ V/m² where it is small.", "Where the asymmetry is near 1, Vzz's sign and axis say little."]}, "run_times": {"this_property": ["r²SCAN single point with electric field gradients (12 atoms, 864 k-points): 23 s on 16 vCPUs (Intel Xeon).", "r²SCAN single point with electric field gradients (12 atoms, 500 k-points): 24 s on 4 vCPUs (AMD EPYC).", "r²SCAN single point (12 atoms, 500 k-points): 32 s on 4 vCPUs (AMD EPYC).", "Together these used 9.9 vCPU-minutes."]}}